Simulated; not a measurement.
{"formula": "CoBiSb", "space_group": "Pmn2_1", "property": "electric field gradients and quadrupole couplings", "method": {"name": "r²SCAN", "program": "dft", "known_error": "In our tests on 74 crystals, 83 quadrupole couplings of various elements lay typically 10% from the measured ones, and within 25% four times in five, though small ones can be far off."}, "notes": ["The gradients are for atoms at rest. Vzz is the tensor's principal value of largest size. A coupling is the size of eQVzz/h, for the isotope's tabulated quadrupole moment Q (Stone, IAEA, INDC(NDS)-0833, 2021, and for Bi arXiv:2503.19488). The gradients are calculated with harder PAW data than usual, which can change the gradients at elements other than Bi by about a tenth.", "Spin–orbit coupling is left out, which can move the gradients at and beside Bi and Sb. In our tests it moved some heavy elements' by next to nothing, and Bi's in Bi₂Se₃ by over half.", "The remaining notes are on the crystal's structure and ground state.", "r²SCAN puts the magnetic metals Cr, Fe and Co too low in energy beside many of their compounds, so one that has been made can seem unstable, most of all where that element is among its competing phases."], "caution": "Some of these results are doubtful; see the notes after them.", "values": {"sites": {"Co": {"Vzz_1e21_V_per_m2": -2.38, "asymmetry": 0.6, "isotope": "59Co", "quadrupole_coupling_size_MHz": 24.2, "highest_NQR_line_MHz": 4.98}, "Bi": {"Vzz_1e21_V_per_m2": -44.2, "asymmetry": 0.27, "Vzz_axis": "at 13° to its shortest bond (to Co)", "isotope": "209Bi", "quadrupole_coupling_size_MHz": 451, "highest_NQR_line_MHz": 74.8}, "Sb": {"Vzz_1e21_V_per_m2": -21.1, "asymmetry": 0.09, "isotope": "121Sb", "quadrupole_coupling_size_MHz": 277, "highest_NQR_line_MHz": 82.9}}}, "structure": {"cell": {"a": 3.489, "b": 5.664, "c": 6.52}, "sites": [["Co", "2a", 0, 0.2325, 0], ["Bi", "2a", 0, 0.4529, 0.358], ["Sb", "2a", 0, 0.0433, 0.6469]], "relaxed_in": "r²SCAN", "starting_structure": "a calculated one from the Alexandria database"}, "ground_state": {"method": "r²SCAN", "program": "dft", "energy_above_hull_meV_per_atom": 136, "magnetic_order": "none"}, "notes_on_the_results": {"notes": ["By Löwdin's projections, Bi's p orbital along the axis of Vzz holds 1.21 electrons, and the two across it 1.02 each on average. These counts move charge from anions to cations, so they compare only between sites with like neighbours, and to about 0.03 electron. In our tests an imbalance of under 0.2 electron followed the gradient poorly.", "At Co and Sb, a coarser mesh of k-points may change the gradient by up to a quarter, or by 0.04 × 10²¹ V/m² where it is small."]}, "run_times": {"this_property": ["r²SCAN single point with electric field gradients (6 atoms, 3,060 k-points, 800 eV cutoff): 2.1 min on 16 vCPUs (Intel Xeon).", "r²SCAN single point with electric field gradients (6 atoms, 1,456 k-points, 800 eV cutoff): 4.2 min on 4 vCPUs (Intel Xeon).", "r²SCAN single point (6 atoms, 672 k-points): 24 s on 4 vCPUs (AMD EPYC).", "Together these used 52 vCPU-minutes."]}}